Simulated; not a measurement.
{"formula": "Tl3AgCr4O14", "space_group": "C2/c", "property": "spin–orbit splittings at the band edges", "method": {"name": "r²SCAN with spin–orbit coupling", "program": "dft", "known_error": "In our tests on 11 semiconductors with no atom heavier than tellurium, r²SCAN's split-off energies were typically 5% under the measured ones (in Carrier and Wei, arXiv:cond-mat/0403409), while its gaps are usually too narrow, and its spin splittings have had only one test against measurement (Sakano et al., arXiv:1205.3005)."}, "notes": ["The bands, and so the gap, were made self-consistent with spin–orbit coupling, with no atom moved.", "The crystal has an inversion, which with time reversal keeps every level twofold, so no band's spins are split.", "Coordinates of k are in the reciprocal axes of the conventional cell.", "The remaining notes are on the crystal's structure and ground state.", "The gap in r²SCAN is typically 20 to 30% too narrow, by our tests."], "values": {"r²SCAN_gap_without_the_coupling_eV": 1.9, "r²SCAN_gap_with_the_coupling_eV": 1.86, "valence_top_at": "near k = (0, 0.83, 0)", "conduction_bottom_at": "zone-boundary point k = (0.5, 0.5, 0)", "valence_spin_splitting_meV": 0, "valence_spin_splitting_coefficient_α_eV_Å": 0, "conduction_spin_splitting_meV": 0, "conduction_spin_splitting_coefficient_α_eV_Å": 0}, "structure": {"cell": {"a": 10.281, "b": 10.426, "c": 13.505, "beta": 106.71}, "sites": [["Tl", "4e", 0, 0.0362, 0.25], ["Tl", "8f", 0.0674, 0.3167, 0.0041], ["Ag", "4e", 0, 0.4398, 0.25], ["Cr", "8f", 0.201, 0.0708, 0.5471], ["Cr", "8f", 0.206, 0.26, 0.7453], ["O", "8f", 0.1297, 0.2561, 0.2183], ["O", "8f", 0.1333, 0.437, 0.414], ["O", "8f", 0.1406, 0.0718, 0.0368], ["O", "8f", 0.142, 0.1561, 0.6395], ["O", "8f", 0.1506, 0.1435, 0.4383], ["O", "8f", 0.1491, 0.2134, 0.8386], ["O", "8f", 0.1615, 0.4064, 0.7128]], "relaxed_in": "r²SCAN", "starting_structure": "a calculated one from the Materials Project"}, "ground_state": {"method": "r²SCAN", "program": "dft", "energy_above_hull_meV_per_atom": 0, "magnetic_order": "none"}, "notes_on_the_results": {"notes": ["Without the coupling, neither edge is a threefold level that lies clear of the other bands, so no split-off energy is given."]}, "run_times": {"this_property": ["r²SCAN+SOC single point with band energies (44 atoms, 18 k-points, with a search for the band edges over many further k-points): 31 s on 16 vCPUs (AMD EPYC)."]}}